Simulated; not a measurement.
{"formula": "La2Pd4Zn3Sn", "space_group": "P-4m2", "property": "relaxed structure and formation energy", "method": {"name": "r²SCAN", "program": "dft", "known_error": "On alloys and other crystals with few anions or none in our tests, it missed measured formation enthalpies by 0.05 eV per atom and volumes by 1.5% on average. Its competing phases and elements may have used any of our builds. Put on one zero, their energies agreed within 0.13 meV per atom in nine of ten, but about one magnetic run in fifty ended in another state."}, "notes": ["A learned potential took the relaxation's first steps, and DFT finished it. No distortion of lower symmetry was looked for, except any that an order of spins or orbitals brings, so the crystal may be unstable against one.", "The values with spin–orbit coupling rest on a further run, with no atom moved. All the others leave it out.", "The hull is built from a list of measured and predicted phases of these elements, in the same method. Most of those were relaxed by a learned potential and then loosely by DFT, which in a few left the potential's cell as it was.", "In our tests the cohesive energies of 22 transition metals missed by 0.4 eV per atom on average, and a compound carries its elements' errors in proportion.", "The states at the Fermi level are averaged over about 0.1 eV.", "A label such as Pd1 counts that element's sites, in the structure's order.", "Our list of phases has no other structure of this formula, so none was compared.", "r²SCAN puts grey tin, the reference for Sn, about 0.1 eV per atom too far below white tin, the metal (against the real difference in Mehl et al., arXiv:2010.07168). So a metal's formation energy can be about 0.1 eV too high for each Sn atom, as our fit to measured intermetallics also finds, with a wide scatter. That changes its energy above the hull only where elemental Sn is a competing phase."], "caution": "Some of these results are doubtful; see the notes after them.", "values": {"formation_energy_eV_per_atom": -0.708, "energy_above_hull_meV_per_atom": 55, "cohesive_energy_eV_per_atom": 3.9, "band_gap_eV": 0.0, "states_at_fermi_level_per_eV_per_atom": 0.57, "unenhanced_sommerfeld_coefficient_mJ_per_K2_per_mol_of_atoms": 1.34, "density_g_per_cm3": 8.35, "volume_Å3_per_atom": 20.24, "magnetic_order": "none", "formation_energy_with_spin_orbit_eV_per_atom": -0.707, "band_gap_with_spin_orbit_eV": 0.0, "states_at_fermi_level_with_spin_orbit_per_eV_per_atom": 0.57, "dimensions_of_bonding": 3, "is_polar": false, "nearest_neighbours_Å": {"Pd–Zn": 2.48, "Pd–Sn": 2.63, "La–Pd": 3.28}, "neighbours": {"La": "8 Pd (4 at 3.28 and 4 at 3.41 Å), 7 Zn (4 at 3.38, 2 at 3.48 and 1 at 3.59 Å) and 2 Sn at 3.48 Å", "Pd1 and Pd2": "4 Zn at 2.54 Å, 4 Pd at 3.16 Å and 4 La at 3.28 Å", "Pd3": "3 Zn (1 at 2.48 and 2 at 2.63 Å), 2 Sn at 2.63 Å and 4 La at 3.41 Å", "Zn1": "4 Pd at 2.63 Å, 4 Sn at 3.16 Å and 4 La at 3.48 Å [distorted cuboctahedron]", "Zn2": "5 Pd (1 at 2.48 and 4 at 2.54 Å) and 5 La (4 at 3.38 and 1 at 3.59 Å)", "Sn": "4 Pd at 2.63 Å, 4 Zn at 3.16 Å and 4 La at 3.48 Å [distorted cuboctahedron]"}, "shortest_distances_of_other_pairs_Å": {"Zn–Zn": 3.96}, "lowest_mixture_of_other_formulas": [{"formula": "LaPd2Zn3", "space_group": "P6/mmm", "share_of_atoms": 0.36, "formation_energy_eV_per_atom": -0.64, "structure_is_by_analogy": true}, {"formula": "LaPdSn", "space_group": "P-62m", "share_of_atoms": 0.3, "formation_energy_eV_per_atom": -0.985, "structure_is_from": "the Materials Project"}, {"formula": "PdZn", "space_group": "P4/mmm", "share_of_atoms": 0.187, "formation_energy_eV_per_atom": -0.596, "structure_is_from": "the Materials Project"}, {"formula": "La6Pd13Zn4", "space_group": "Im-3m", "share_of_atoms": 0.153, "formation_energy_eV_per_atom": -0.825, "structure_is_from": "the Materials Project"}], "energy_above_that_mixture_meV_per_atom": 55}, "structure": {"cell": {"a": 4.469, "c": 10.135}, "sites": [["La", "2g", 0, 0.5, 0.2365], ["Pd", "1a", 0, 0, 0], ["Pd", "1b", 0.5, 0.5, 0], ["Pd", "2g", 0, 0.5, 0.6371], ["Zn", "1c", 0.5, 0.5, 0.5], ["Zn", "2g", 0, 0.5, 0.8819], ["Sn", "1d", 0, 0, 0.5]], "relaxed_in": "r²SCAN", "before_relaxation": {"source": "a calculated one from the Alexandria database", "space_group": "P-4m2", "cell": {"a": 4.511, "c": 10.194}, "sites": [["La", "2g", 0, 0.5, 0.2341], ["Pd", "1a", 0, 0, 0], ["Pd", "1b", 0.5, 0.5, 0], ["Pd", "2g", 0, 0.5, 0.6363], ["Zn", "1c", 0.5, 0.5, 0.5], ["Zn", "2g", 0, 0.5, 0.8809], ["Sn", "1d", 0, 0, 0.5]]}}, "notes_on_the_results": {"notes": ["In a separate calculation of its elastic constants at 0 K, a strain lowered the structure's energy, so it came out mechanically unstable. These values are for it undistorted.", "The formation energy is relative to double hcp La, fcc Pd (ferromagnetic in r²SCAN, unlike the real metal; the moments lower that metal by about 10 meV per Pd atom), hcp Zn and grey Sn.", "No lower state came from starting with parallel or opposed spins."]}, "run_times": {"relaxation_and_ground_state": ["The learned potential PET-MAD, first guess at the structure, which DFT may not use (10 atoms): 9 s on 4 vCPUs (AMD EPYC).", "r²SCAN single point, 8 runs (10 atoms): from 15 s (192 k-points, spin-polarised, light settings) to 53 s (75 k-points, spin-polarised) on 4 vCPUs, summing to 3.9 min.", "r²SCAN single point, 4 runs (20 atoms, spin-polarised, light settings): from 19 s (98 k-points) to 32 s (96 k-points) on 16 vCPUs (AMD EPYC), summing to 98 s.", "r²SCAN relaxation, 2 runs (10 atoms): 15 s (196 k-points, 6 steps) and 19 s (432 k-points, 5 steps) on 16 vCPUs (AMD EPYC).", "r²SCAN single point with band energies (10 atoms, 256 k-points, bands at 115 k-points): 17 s on 16 vCPUs (AMD EPYC).", "r²SCAN single point with density of states (10 atoms, 147 k-points, 1,176-point k-mesh for the density of states): 14 s on 16 vCPUs (AMD EPYC).", "r²SCAN+SOC single point with density of states (10 atoms, 147 k-points, 1,176-point k-mesh for the density of states): 43 s on 16 vCPUs (AMD EPYC).", "Together these used 71 vCPU-minutes."]}}